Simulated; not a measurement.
{"formula": "LiYbPb", "space_group": "P-6m2", "property": "relaxed structure and formation energy", "method": {"name": "r²SCAN", "program": "our DFT code", "known_error": "On alloys and other crystals with few anions or none in our tests, it missed measured formation enthalpies by 0.05 eV per atom and volumes by 1.5% on average."}, "notes": ["A learned potential took the relaxation's first steps, and DFT finished it. No distortion of lower symmetry was looked for, except any that an order of spins or orbitals brings, so the crystal may be unstable against one.", "The values with spin–orbit coupling rest on a further run, with no atom moved and the spins started along c. All the others leave it out. In our tests on six compounds, our DFT code and VASP differed by 0.01 eV per atom on average in the coupling's effect on the formation energy.", "The hull is built from a list of measured and predicted phases of these elements, in the same method. Most of those were relaxed by a learned potential and then loosely by DFT, which in a few left the potential's cell as it was.", "Without spin–orbit coupling, which lowers free atoms of Tl, Pb, Bi and Po, the cohesive energy is too high.", "A label such as Li1 counts that element's sites, in the structure's order.", "The formation energy is relative to bcc Li, fcc Yb and fcc Pb.", "r²SCAN binds trivalent Yb too weakly, by about 0.6 eV for each Yb atom beyond its usual error, and divalent YbCl₂ by 0.4, in our tests against measurement. It also puts Yb's filled 4f levels too high, which narrows the gap of a compound of divalent Yb or closes it."], "caution": "Some of these results are doubtful; see the notes after them.", "structure": {"cell": {"a": 4.872, "c": 10.8}, "sites": [["Li", "1a", 0, 0, 0], ["Li", "2h", "1/3", "2/3", 0.3052], ["Yb", "1f", "2/3", "1/3", 0.5], ["Yb", "2i", "2/3", "1/3", 0.1666], ["Pb", "1c", "1/3", "2/3", 0], ["Pb", "2g", 0, 0, 0.344]], "relaxed_in": "r²SCAN", "before_relaxation": {"source": "a measured one from the Crystallography Open Database", "space_group": "P-6m2", "cell": {"a": 4.918, "c": 10.921}, "sites": [["Li", "1a", 0, 0, 0], ["Li", "2h", "1/3", "2/3", 0.304], ["Yb", "1f", "2/3", "1/3", 0.5], ["Yb", "2i", "2/3", "1/3", 0.1666], ["Pb", "1c", "1/3", "2/3", 0], ["Pb", "2g", 0, 0, 0.3456]]}}, "values": {"formation_energy_eV_per_atom": -0.595, "energy_above_hull_meV_per_atom": 0, "cohesive_energy_eV_per_atom": 2.73, "band_gap_eV": 0.0, "states_at_fermi_level_per_eV_per_atom": null, "unenhanced_sommerfeld_coefficient_mJ_per_K2_per_mol_of_atoms": null, "density_g_per_cm3": 8.69, "volume_Å3_per_atom": 24.67, "magnetic_order": "antiferromagnetic", "kind_of_order_is_decided_in_this_method": true, "net_moment_μB_per_formula_unit": 0.0, "formation_energy_with_spin_orbit_eV_per_atom": -0.619, "band_gap_with_spin_orbit_eV": 0.0, "states_at_fermi_level_with_spin_orbit_per_eV_per_atom": null, "dimensions_of_bonding": 3, "is_polar": false, "nearest_neighbours_Å": {"Li–Pb": 2.81, "Li–Yb": 3.19, "Yb–Pb": 3.28}, "neighbours": {"Li1": "3 Pb at 2.81 Å and 6 Yb at 3.34 Å", "Li2": "4 Pb (3 at 2.84 and 1 at 3.30 Å) and 6 Yb (3 at 3.19 and 3 at 3.51 Å)", "Yb1": "6 Pb at 3.28 Å, 6 Li at 3.51 Å and 2 Yb at 3.60 Å", "Yb2": "6 Li (3 at 3.19 and 3 at 3.34 Å), 6 Pb (3 at 3.34 and 3 at 3.40 Å) and 2 Yb at 3.60 Å", "Pb1": "5 Li (3 at 2.81 and 2 at 3.30 Å) and 6 Yb at 3.34 Å", "Pb2": "3 Li at 2.84 Å, 6 Yb (3 at 3.28 and 3 at 3.40 Å) and 1 Pb at 3.37 Å"}, "lowest_mixture_of_other_formulas": [{"formula": "Li7Pb2", "space_group": "P-3m1", "share_of_atoms": 0.429, "formation_energy_eV_per_atom": -0.381, "structure_is_from": "the Materials Project"}, {"formula": "Yb5Pb4", "space_group": "Pnma", "share_of_atoms": 0.343, "formation_energy_eV_per_atom": -0.671, "structure_is_by_analogy": true}, {"formula": "Yb5Pb3", "space_group": "P6_3/mcm", "share_of_atoms": 0.229, "formation_energy_eV_per_atom": -0.651, "structure_is_from": "the Materials Project"}], "energy_above_that_mixture_meV_per_atom": -53}, "measured": ["Measured at an unlisted temperature: a = 4.918 Å and c = 10.921 Å (Zeitschrift für Kristallographie - New Crystal Structures 216, 173, 2001; COD 8100979). The relaxed volume is 3.0% smaller. In the measured cell, the relaxed fractional coordinates put every atom within 0.02 Å of its measured place.", "Measured: volume 25.42 Å³/atom (293 K, diffraction)."], "notes_on_the_results": {"notes": ["Learned potentials relaxed some other structures of this formula and put them higher, and DFT didn't calculate them, so one may still be lower. The nearest is in space group P-62m, and is estimated to lie about 15 meV per atom higher.", "The relaxed crystal is itself among the listed phases, one from the Materials Project, and the Materials Project or the COD lists a sample in its space group.", "DFT often gives a metal weak moments that the real one lacks, so this one's may not be real.", "Spin–orbit coupling takes its largest spin moment from 0.21 to 0.14 μB.", "No value is given for the states at the Fermi level or the Sommerfeld coefficient, since the states vary too steeply with energy there for an average to describe them."]}, "run_times": {"relaxation_and_ground_state": ["Our DFT code, r²SCAN single point, 9 runs: from 36 s (9 atoms, 196 k-points, light settings) to 2.4 min (18 atoms, 98 k-points, spin-polarised, light settings) on 4 vCPUs (AMD EPYC), summing to 15 min.", "Our DFT code, r²SCAN single point, 6 runs (spin-polarised): from 4.1 min (9 atoms, 600 k-points) to 6.8 min (18 atoms, 300 k-points) on 16 vCPUs (AMD EPYC), summing to 33 min.", "Our DFT code, r²SCAN relaxation (9 atoms, 256 k-points, spin-polarised, 6 steps): 4.3 min on 16 vCPUs (AMD EPYC).", "Our DFT code, r²SCAN single point with band energies (18 atoms, 300 k-points, bands at 93 k-points, spin-polarised): 10 min on 16 vCPUs (AMD EPYC).", "Our DFT code, r²SCAN single point with density of states (18 atoms, 48 k-points, 384-point k-mesh for the density of states, spin-polarised): 1.9 min on 16 vCPUs (AMD EPYC).", "Our DFT code, r²SCAN+SOC single point with density of states (18 atoms, 48 k-points, 384-point k-mesh for the density of states): 21 min on 16 vCPUs (AMD EPYC).", "Together these used 20 vCPU-hours."]}}